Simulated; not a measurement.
{"formula": "ScZr3In4", "space_group": "P4/mmm", "property": "electric field gradients and quadrupole couplings", "method": {"name": "r²SCAN", "program": "dft", "known_error": "In our tests on 74 crystals, none a known magnet or with a U, 83 quadrupole couplings lay typically 10% from the measured ones, but small ones can be far off, and in four salts with nearly degenerate d orbitals Fe's Mössbauer splittings were mostly 1.6 to 3 times too large."}, "notes": ["The gradients are for atoms at rest. Vzz is the tensor's principal value of largest size. A coupling is the size of eQVzz/h, for the isotope's tabulated quadrupole moment Q (Stone, IAEA, INDC(NDS)-0833, 2021). A site's number counts its element's sites in the structure's order.", "Spin–orbit coupling is left out, which can move the gradients at and beside In. In our tests it moved some heavy elements' by next to nothing, and Bi's in Bi₂Se₃ by over half.", "The gradients are those of the magnetic state, whose order, uneven filling of the orbitals or slight distortion can give a site a gradient or an asymmetry that the structure's symmetry forbids. Where it makes a site's atoms differ, the largest is given. An NQR line leaves out the hyperfine field of that order, which would split it.", "The remaining notes are on the crystal's structure and ground state.", "r²SCAN can give a metal moments that are too large, or that the real one lacks, and can choose the wrong order."], "caution": "Some of these results are doubtful; see the notes after them.", "structure": {"cell": {"a": 3.156, "c": 17.673}, "sites": [["Sc", "1a", 0, 0, 0], ["Zr", "1b", 0, 0, 0.5], ["Zr", "2g", 0, 0, 0.2508], ["In", "2h", 0.5, 0.5, 0.1252], ["In", "2h", 0.5, 0.5, 0.3753]], "relaxed_in": "r²SCAN", "starting_structure": "a calculated one from the Alexandria database"}, "values": {"sites": {"Sc": {"Vzz_1e21_V_per_m2": 1.05, "asymmetry": 0.0, "isotope": "45Sc", "quadrupole_coupling_size_MHz": 5.59, "highest_NQR_line_MHz": 1.2}, "Zr1": {"Vzz_1e21_V_per_m2": 5.65, "asymmetry": 0.0, "isotope": "91Zr", "quadrupole_coupling_size_MHz": 24.1, "highest_NQR_line_MHz": 7.22}, "Zr2": {"Vzz_1e21_V_per_m2": 5.25, "asymmetry": 0.0, "isotope": "91Zr", "quadrupole_coupling_size_MHz": 22.3, "highest_NQR_line_MHz": 6.7}, "In1": {"Vzz_1e21_V_per_m2": -14.7, "asymmetry": 0.0, "Vzz_axis": "along c", "isotope": "115In", "quadrupole_coupling_size_MHz": 274, "highest_NQR_line_MHz": 45.6}, "In2": {"Vzz_1e21_V_per_m2": -14.5, "asymmetry": 0.0, "Vzz_axis": "along c", "isotope": "115In", "quadrupole_coupling_size_MHz": 271, "highest_NQR_line_MHz": 45.1}}}, "ground_state": {"method": "r²SCAN", "program": "dft", "energy_above_hull_meV_per_atom": 0, "magnetic_order": "ferromagnetic", "kind_of_order_is_decided_in_this_method": false}, "notes_on_the_results": {"notes": ["By Löwdin's projections, In1's p orbital along the axis of Vzz holds 1.00 electrons, and the two across it 0.74 each on average; In2's p orbital along the axis of Vzz holds 0.95 electrons, and the two across it 0.72 each on average. These counts move charge from anions to cations, so they compare only between sites with like neighbours, and to about 0.03 electron. In our tests such counts followed large changes of a gradient, but not always those of about 10%.", "At Sc, Zr1 and Zr2, a coarser mesh of k-points may change the gradient by up to a quarter, or by 0.04 × 10²¹ V/m² where it is small.", "The remaining notes are on the crystal's structure and ground state.", "The magnetic order is undecided, since the lowest states are too close to rank with confidence."]}, "run_times": {"this_property": ["r²SCAN single point with electric field gradients, 2 runs (8 atoms, spin-polarised): 35 s (1,176 k-points) and 52 s (2,166 k-points) on 16 vCPUs (AMD EPYC).", "r²SCAN single point (8 atoms, 484 k-points, spin-polarised): 60 s on 4 vCPUs (AMD EPYC).", "Together these used 27 vCPU-minutes."]}}